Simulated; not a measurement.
{"formula": "PbSnTe2", "space_group": "R-3m", "property": "quasiparticle band gap", "method": {"name": "G₀W₀ from r²SCAN, without phonons or spin–orbit coupling", "program": "dft", "known_error": "In our tests on nine simple compounds of Tl, Pb or Bi, G₀W₀ from r²SCAN was 0.7 eV too wide on average without spin–orbit coupling."}, "notes": ["Spin–orbit coupling on Pb, Sn and Te can narrow the gap by tenths of an eV or more where their p or d states form a band edge, above all a degenerate one.", "The DFT code gives the quasiparticle levels, and our own scripts extrapolate them in plane waves and k-points and interpolate them onto a denser mesh of k-points.", "Coordinates of k are in the reciprocal axes of the conventional cell."], "caution": "Some of these results are doubtful; see the notes after them.", "structure": {"cell": {"a": 4.534, "c": 22.218}, "sites": [["Pb", "3a", 0, 0, 0], ["Sn", "3b", 0, 0, 0.5], ["Te", "6c", 0, 0, 0.2473]], "relaxed_in": "r²SCAN+rVV10", "starting_structure": "a calculated one from the Materials Project"}, "values": {"band_gap_eV": 0.68, "gap_type": "direct, or nearly so", "valence_top_at": "Γ", "conduction_bottom_at": "Γ", "least_direct_gap_eV": 0.68, "numerical_error_eV": 0.06, "quasiparticle_weight_at_valence_top": 0.77, "quasiparticle_weight_at_conduction_bottom": 0.78, "gap_between_the_same_states_in_r²SCAN_eV": 0.56, "gap_between_the_same_states_with_bare_exchange_eV": 3.9, "band_gap_with_spin_orbit_eV": null}, "ground_state": {"method": "r²SCAN+rVV10", "program": "dft", "energy_above_hull_meV_per_atom": 5, "band_gap_eV": 0.52, "band_gap_with_spin_orbit_eV": 0.0, "magnetic_order": "none"}, "notes_on_the_results": {"notes": ["G₀W₀ starts from r²SCAN without rVV10, whose gap on this structure is 0.55 eV.", "Other k-points, in another valley or along a flat band, lie so near an edge in energy that whether the gap is direct is too close to tell. Taken at face value, the valence band is 0.03 eV lower at the zone-boundary point k = (0, 0.5, 1) than at Γ, and the conduction band is about as high at the zone-boundary point k = (0, 0.5, 1) as at Γ.", "In r²SCAN+rVV10 the valence-band top is at the zone-boundary point k = (0, 0.5, 1), where G₀W₀'s band is too near its own top to tell which is higher.", "In r²SCAN+rVV10 the conduction-band bottom is at the zone-boundary point k = (0, 0.5, 1), where G₀W₀'s band is too near its own bottom to tell which is lower.", "On 108 k-points, with the screening and the empty bands cut off at 100 eV, G₀W₀'s gap is an unconverged 0.59 eV. Extrapolating the mesh, from 49 and 108 points, changes that by −0.02 eV. Extrapolating the basis, by runs with harder PAW files and cutoffs of up to 400 eV on a coarser mesh, and by a remainder that is fitted to higher cutoffs in small cells, changes it by +0.11 eV. The numerical error is about ±0.06 eV, mostly from the basis.", "The gap with spin–orbit coupling isn't given as a value. The coupling leaves r²SCAN with little or no gap. Adding its shifts all the same would leave 0.14 eV, which may be far out."]}, "run_times": {"this_property": ["G₀W₀@r²SCAN quasiparticle energies with their ground state, 4 runs (4 atoms): from 6 s (4 k-points, 329 bands, 100 eV screening cutoff) to 27 s (4 k-points, 1,293 bands, 260 eV screening cutoff) on 4 vCPUs (AMD EPYC), summing to 59 s.", "G₀W₀@r²SCAN quasiparticle energies with their ground state, 2 runs (4 atoms): 8 s (108 k-points, 329 bands, 100 eV screening cutoff) and 57 s (4 k-points, 2,433 bands, 400 eV screening cutoff) on 16 vCPUs.", "r²SCAN+rVV10 single point with band energies (4 atoms, 196 k-points, bands at 21 k-points): 8 s on 4 vCPUs (Intel Xeon Platinum 8488C).", "r²SCAN single point, 2 runs (4 atoms): 4 s (64 k-points) and 7 s (256 k-points) on 4 vCPUs.", "r²SCAN single point with band energies, 2 runs (4 atoms, 196 k-points): 6 s (bands at 16 k-points) and 7 s (bands at 98 k-points) on 4 vCPUs.", "r²SCAN+SOC single point with band energies (4 atoms, 108 k-points, with a search for the band edges over many further k-points): 8 s on 4 vCPUs (Intel Xeon 6975P-C).", "Together these used 24 vCPU-minutes."]}}